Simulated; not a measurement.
{"formula": "Cr2VTe6", "space_group": "C2/m", "property": "magnetic moments under pressure", "method": {"name": "r²SCAN+rVV10, from cells of slightly less and more volume with the shape and atoms relaxed, at 0 K", "program": "dft", "known_error": "In our tests of r²SCAN on three strongly magnetic metals, the net moment's fall with pressure was within 12% of the measured one in two of them, but three times too small in YFe₂, and in 29 crystals whose d ln m/d ln V was 1 or more, another meta-GGA found no magnetic order in half, and typically differed by a factor of two in the rest."}, "notes": ["Its molecules, chains or layers are only weakly bound to one another, so the modulus, and any slope per GPa, is rough.", "The values leave out spin–orbit coupling.", "The remaining notes are on the crystal's structure and ground state.", "r²SCAN+rVV10 can give a metal moments that are too large, or that the real one lacks, and can choose the wrong order."], "caution": "Some of these results are doubtful; see the notes after them.", "structure": {"cell": {"a": 14.13, "b": 3.809, "c": 9.059, "beta": 106.22}, "sites": [["Cr", "4i", 0.3382, 0, 0.6757], ["V", "2a", 0, 0, 0], ["Te", "4i", 0.0233, 0, 0.3055], ["Te", "4i", 0.3025, 0, 0.3651], ["Te", "4i", 0.3596, 0, 0.9801]], "relaxed_in": "r²SCAN+rVV10", "starting_structure": "a calculated one from the Alexandria database"}, "values": {"log_moment_slope_with_log_volume": 0.35, "hydrostatic_bulk_modulus_GPa": 34.7}, "ground_state": {"method": "r²SCAN+rVV10", "program": "dft", "energy_above_hull_meV_per_atom": 50, "magnetic_order": "antiferromagnetic", "kind_of_order_is_decided_in_this_method": false}, "notes_on_the_results": {"notes": ["With 2% less and more volume (steps of 0.02 in ln V), and the shape and atoms relaxed, in the same magnetic order, the pressure changes by +0.74 and −0.64 GPa, which is a bulk modulus of 34.7 GPa. Each 1% of volume changes a by 0.51%, b by 0.26% and c by 0.37%, and the angles too.", "The integral of the spin density's size, which is 1.09 μB per atom, changes by −0.66% when squeezed and by +0.72% when stretched, so d ln m/d ln V is 0.35.", "Its elastic constants didn't settle whether the structure is mechanically stable, and these results are for it with its symmetry kept.", "The remaining notes are on the crystal's structure and ground state.", "The magnetic order is undecided, since the lowest states are too close to rank with confidence."]}, "run_times": {"this_property": ["r²SCAN+rVV10 relaxation in a fixed cell, 9 runs (18 atoms, 225 k-points, spin-polarised): from 84 s (3 steps) to 1.8 min (4 steps) on 16 vCPUs (AMD EPYC), summing to 14 min."]}}